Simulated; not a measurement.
{"formula": "Ag2PdO2", "space_group": "Immm", "property": "relaxed structure and ground state", "method": {"name": "B3LYP", "program": "dft", "in_general": "The crystal is relaxed with density functional theory in a plane-wave PAW code, using B3LYP, a hybrid functional that was fitted to molecules, with a fifth of exact exchange, with spin. DFT starts from a learned potential's guess (PET-MAD or PET-OMat) where that lies near the starting structure, and from the starting structure too where the guess goes far. A few collinear magnetic orders are tried wherever a moment survives, and the relaxation keeps the starting symmetry unless such an order lowers it. All this is at 0 K, for perfectly ordered crystals, without zero-point energy, spin–orbit coupling, a Hubbard U or long-range dispersion forces. Here r²SCAN relaxes each crystal first and searches its magnetic orders. B3LYP then relaxes it again on a coarser k-mesh, and its energy is corrected to the usual mesh by the change that r²SCAN shows between the two. In HSE06, where we tested it, that leaves an error of about 2 meV per atom in an insulator, and up to 20 in a metal. Where both functionals give a crystal no moments and a gap of over 0.15 eV, and r²SCAN shows that the coarser mesh displaces its structure, that is corrected in the same way."}, "values": {"volume_Å3_per_atom": 15.07, "density_g_per_cm3": 7.81, "formation_energy_eV_per_atom": -0.31, "band_gap_eV": 1.24, "least_direct_gap_eV": 2.46, "magnetic_order": "none"}, "structure": {"cell": {"a": 3.083, "b": 4.467, "c": 10.944}, "sites": [["Ag", "4i", 0, 0, 0.3529], ["Pd", "2a", 0, 0, 0], ["O", "4j", 0.5, 0, 0.1242]], "relaxed_in": "B3LYP", "starting_structure": "a measured one from the Crystallography Open Database", "before_relaxation": {"space_group": "Immm", "cell": {"a": 3.008, "b": 4.555, "c": 9.898}, "sites": [["Ag", "4i", 0, 0, 0.3576], ["Pd", "2a", 0, 0, 0], ["O", "4j", 0.5, 0, 0.1373]]}}, "measured": ["Measured at an unlisted temperature: a = 3.008 Å, b = 4.555 Å and c = 9.898 Å (Schreyer and Jansen, Solid State Sciences, 2001; COD 1509691). The relaxed volume is 11.1% larger. In the measured cell, the relaxed fractional coordinates put every atom within 0.13 Å of its measured place."], "notes_on_the_results": {"notes": ["Relaxed Ag₂PdO₂: space group Immm, 5 atoms in the primitive cell, 15.07 Å³ per atom, 7.81 g/cm³", "Neighbours: Ag has 4 O (2 at 2.25 and 2 at 2.94 Å, the nearest two 167° apart) and 2 Ag at 3.08 Å [AgO₄, with angles of 63, 95 and 167°]. Pd has 4 O at 2.06 Å [PdO₄ square, angles 83 to 97°]. O has 2 Pd at 2.06 Å and 4 Ag (2 at 2.25 and 2 at 2.94 Å). The shortest Pd–Pd distance is 3.08 Å and Ag–Pd 3.16 Å.", "The strongest bonds, judged by their lengths, form layers, and the shortest contact between those is Ag–O at 2.94 Å. The longer bonds between the layers would make it count as three-dimensional if all were about 0.1 Å shorter, so calling it layered says little about how firmly the layers hold.", "Formation energy: −0.310 eV per atom, from fcc Ag (space group Fm-3m), fcc Pd (space group Fm-3m, ferromagnetic in the lowest state that our search found in B3LYP, unlike the real metal) and O₂ molecules.", "Magnetism: no moments. No lower state with moments came from a search in r²SCAN, or from a start with high spins in B3LYP.", "r²SCAN had relaxed the crystal to 13.62 Å³ per atom.", "Band gap (B3LYP): 1.24 eV, indirect, from the zone-boundary point k = (0.5, 0.5, 0.5) to Γ. The least direct gap is 2.46 eV, at Γ. Here k is in the reciprocal axes of the conventional cell. On this structure r²SCAN has no gap."]}, "run_times": {"this_calculation": ["r²SCAN single point, 11 runs (5 atoms): from 2 s (135 k-points) to 15 s (135 k-points, spin-polarised) on 4 vCPUs (AMD EPYC), summing to 80 s.", "r²SCAN relaxation, 2 runs (5 atoms): 23 s (320 k-points, 9 steps) and 25 s (512 k-points, 2 steps) on 4 vCPUs (AMD EPYC).", "B3LYP single point, 5 runs (5 atoms): from 10 s (135 k-points) to 37 s (135 k-points, spin-polarised) on 16 vCPUs, summing to 1.7 min.", "PBEsol+U single point (5 atoms, 48 k-points, spin-polarised): 3 s on 4 vCPUs (AMD EPYC).", "B3LYP relaxation, 4 runs (5 atoms): from 27 s (135 k-points, 2 steps) to 7.3 min (256 k-points, 14 steps) on 16 vCPUs, summing to 12 min.", "r²SCAN single point with band energies, 2 runs (5 atoms, 648 k-points): 5 s (bands at 8 k-points) and 12 s (bands at 478 k-points) on 4 vCPUs (AMD EPYC).", "r²SCAN single point with band energies (5 atoms, 648 k-points, bands at 1,513 k-points): 19 s on 16 vCPUs (Intel Xeon).", "B3LYP single point with band energies (5 atoms, 243 k-points, bands at 3 k-points): 29 s on 16 vCPUs (AMD EPYC).", "Together these used 4.1 vCPU-hours."]}}